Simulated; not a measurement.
{"formula": "Mg2Mo3O8", "space_group": "P6_3mc", "property": "point defect", "of": {"defect": "Al on Mg's site", "site": ["Mg", "2b", "1/3", "2/3", 0]}, "method": {"name": "r²SCAN supercell at one k-point, searched from several starting structures in PBEsol, corrected for its size, and set against HSE06's band edges", "program": "VASP 6.6.1, with our DFT code for the band edges and the permittivity, and pydefect 0.10.1 for the correction"}, "notes": ["Only the nearest neighbours are listed, so longer bonds may be left out.", "The remaining notes are on the crystal's structure and ground state.", "A real form can lie above another if it is made at high pressure or temperature. DFT can also misrank two forms, as r²SCAN puts rutile above anatase, and hcp Co above bcc."], "caution": "Some of these results are doubtful; see the notes after them.", "structure": {"cell": {"a": 5.752, "c": 10.338}, "sites": [["Mg", "2b", "1/3", "2/3", 0], ["Mg", "2b", "1/3", "2/3", 0.3947], ["Mo", "6c", 0.1826, 0.8174, 0.6799], ["O", "2a", 0, 0, 0.0836], ["O", "2b", "1/3", "2/3", 0.8172], ["O", "6c", 0.1688, 0.8312, 0.2729], ["O", "6c", 0.4836, 0.5164, 0.5492]], "relaxed_in": "r²SCAN", "starting_structure": "a calculated one from the Materials Project"}, "values": {"host_band_gap_eV": 1.9, "stable_charges": [1, 0], "further_charges_may_be_stable": true, "transition_levels": [{"charges": "+1/0", "above_valence_band_eV": null, "below_conduction_band_eV": null}], "formation_energy_with_fermi_level_at_valence_band_top_eV": {"+1": -1.08, "0": null}, "formation_energy_with_fermi_level_in_mid_gap_eV": -0.13, "growth_for_these_energies": {"favours_the_defect": "most", "chemical_potentials_from_elements_at_0_K_eV": {"Al": -4.04, "Mg": -3.03}, "in_equilibrium_with": ["solid MgO from the Materials Project", "solid MoO₂ from the Materials Project", "solid MgAl₂O₄ from the Materials Project", "solid Mg₃Mo₃O₈ from our own calculations"]}}, "ground_state": {"method": "r²SCAN", "program": "our DFT code", "energy_above_hull_meV_per_atom": 59, "magnetic_order": "none"}, "notes_on_the_results": {"notes": ["Charges from +1 to −1 were calculated, in a supercell of 78 atoms whose images lie 10.0 Å apart. There, at one mean-value k-point, away from Γ, VASP relaxed ten defect structures with PBEsol, and then, with r²SCAN, the best at each charge that the defect held. A relaxation stops, often at its first step in the second functional, once it is predicted to gain under 4 meV more in the first or 8 meV in the second, and that gain is counted. One that runs out of steps may have up to 50 meV left. The size correction (after Kumagai and Oba) uses a static permittivity of 7 to 21 by axis. Of two sites it is on the one that is lowest at a charge of +1, by 0.58 eV in PBEsol. Its other charges were started only there, and on another site its levels may differ.", "Aligned by the mean electrostatic potential, HSE06's valence-band top lies 0.53 eV below r²SCAN's, and its conduction-band bottom 0.33 eV above r²SCAN's, whose gap is 1.05 eV with the supercell's settings. Unless it is said below, a deep level stays put while those edges move, so its depth changes by that edge's shift.", "The level (+1/0) isn't settled: at a charge of 0, the search for a trapped electron found only one that has at most a quarter of its orbital on any one atom, and whose depth this method can't give. Such a carrier can still be a small polaron that one atom shares with its neighbours. By r²SCAN or r²SCAN+rVV10, with the self-interaction taken out, most that we examined had over two thirds of their orbital on seven atoms. It isn't known whether the defect can turn negative.", "At a charge of +1, it has 4 O at 1.77 Å, where Mg had 4 O at 1.89 Å.", "These energies put the crystal 2 meV per atom above its competing phases of other formulas, which is within the functional's error, so it is taken as level with them, which narrows the chemical potentials' range or fixes them.", "At a charge of −1 the extra electrons spread widely from each of the search's usual starting structures that settled in PBEsol, whose conduction band lies too low. So three distorted starting structures were relaxed again at a k-point where that band lies 0.08 eV higher. None gave a settled structure with those electrons localised in the gap. A DX centre isn't ruled out.", "These further numbers aren't settled. At a charge of 0 the search for a trapped electron found one that is bound by 0.59 eV, but only 22% of it lies on its leading atom. The distortion that traps the electron costs 0.42 eV, so that its light would peak at 0.89 eV.", "These numbers aren't settled, and are only for information. With the Fermi level at the valence-band top, the formation energy came out at 0.70 eV or less at a charge of 0. A bound isn't a run's energy, but that of the next charge with a weakly bound carrier added.", "O₂ is taken as no richer than at 1000 K and 1 bar, and all else is at 0 K. With the Fermi level less than 1.08 eV above the valence-band top its energy is below zero, so it would form until it had pushed the Fermi level back.", "The remaining notes are on the crystal's structure and ground state.", "The crystal lies 59 meV per atom above another structure of this formula, one from our own calculations in space group P6_3mc too but with its atoms arranged differently.", "At its size, the gap in r²SCAN is typically 20 to 40% too narrow, by our tests, and can be under half the real one."], "on_the_method": {"known_error": "Twenty donors' levels were 0.15 eV from measured ones on average, but the seven deeper than 0.1 eV were 0.4 off and the worst 1.4; formation energies were 0.5 eV off for Schottky and Frenkel pairs, nearly all in halides, and a like calculation of neutral oxygen vacancies was 0.8 eV off."}}, "run_times": {"this_property": ["Our DFT code, r²SCAN single point (26 atoms, 48 k-points): 7 s on 4 vCPUs (AMD EPYC).", "Our DFT code, HSE06 single point with band energies (26 atoms, 75 k-points, bands at 2 k-points): 2.0 min on 16 vCPUs (AMD EPYC).", "Our DFT code, r²SCAN single point with band energies (26 atoms, 75 k-points, bands at 4 k-points): 11 s on 4 vCPUs (AMD EPYC).", "Our DFT code, r²SCAN DFPT Γ-point phonons, permittivity and Born charges with their ground state (26 atoms, 108 k-points, further k-points of its own for the field's response): 1.9 min on 16 vCPUs (AMD EPYC).", "pydefect, finite-size charge corrections, 16 runs: 2 to 6 s each on 4 vCPUs (AMD EPYC), summing to 45 s.", "Its runs, timed or not, include those on the perfect crystal, and any on an element, but not those behind its hull of competing phases."]}}